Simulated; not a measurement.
{"formula": "La2NiZrS5", "space_group": "Cmc2_1", "property": "Bader charges", "method": {"name": "r²SCAN, with Bader's analysis of the density", "program": "our DFT code", "known_error": "In our tests on over 100 crystals, our DFT code's and VASP's mean charges of an element differed by 0.01 e in the median, and by about 0.3 e at most, in perchlorates, where our DFT code's match a calculation with all the electrons."}, "notes": ["Sites are numbered by element in the order of the structure's list, and are given only where an element's atoms differ by 0.05 e or more.", "A Bader charge is not an oxidation state: in a salt it's usually smaller, and in an alloy it also counts how the atoms share the space.", "Our own script averages the atoms' charges, and gives any maximum of the density on a bond between two like atoms of a non-metal or metalloid to those atoms.", "Electrons between the atoms, as in an electride, count as an atom's unless the density has a maximum there."], "caution": "The crystal's structure or ground state is in some doubt; see the notes after the results.", "values": {"mean_charges_e": {"La": 1.87, "Ni": 0.26, "Zr": 1.99, "S": -1.2}, "charges_of_unlike_sites_e": {"S1": -1.02, "S2": -1.29, "S3": -1.24, "S4": -1.29, "S5": -1.15}, "mean_basin_volumes_Å3": {"La": 20.1, "Ni": 12.5, "Zr": 13.1, "S": 24.3}}, "structure": {"cell": {"a": 3.848, "b": 16.507, "c": 11.798}, "sites": [["La", "4a", 0, 0.118, 0], ["La", "4a", 0, 0.1193, 0.3596], ["Ni", "4a", 0, 0.4324, 0.0939], ["Zr", "4a", 0, 0.1774, 0.6802], ["S", "4a", 0, 0.0287, 0.6864], ["S", "4a", 0, 0.3034, 0.3361], ["S", "4a", 0, 0.3064, 0.0305], ["S", "4a", 0, 0.3415, 0.6802], ["S", "4a", 0, 0.5001, 0.9298]], "relaxed_in": "r²SCAN", "starting_structure": "a calculated one from the Alexandria database"}, "ground_state": {"method": "r²SCAN", "program": "our DFT code", "energy_above_hull_meV_per_atom": 38, "magnetic_order": "none"}, "notes_on_the_results": {"notes": ["The remaining notes are on the crystal's structure and ground state.", "The ground state's bands, in r²SCAN, touch or overlap only slightly, and that functional can close a real gap."]}, "run_times": {"this_property": ["Our DFT code, r²SCAN single point with Bader charges (18 atoms, 240 k-points): 36 s on 16 vCPUs (AMD EPYC)."]}}